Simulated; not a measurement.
{"formula": "La5RhSn2", "space_group": "Pbam", "property": "relaxed structure and formation energy", "method": {"name": "r²SCAN", "program": "dft", "known_error": "On alloys and other crystals with few anions or none in our tests, it missed measured formation enthalpies by 0.05 eV per atom and volumes by 1.5% on average. Its competing phases and elements may have used any of our builds. Put on one zero, their energies agreed within 0.13 meV per atom in nine of ten, but about one magnetic run in fifty ended in another state."}, "notes": ["A learned potential took the relaxation's first steps, and DFT finished it. No distortion of lower symmetry was looked for, except any that an order of spins or orbitals brings, so the crystal may be unstable against one.", "The values with spin–orbit coupling rest on a further run, with no atom moved. All the others leave it out.", "The hull is built from a list of measured and predicted phases of these elements, in the same method. Most of those were relaxed by a learned potential and then loosely by DFT, which in a few left the potential's cell as it was.", "In our tests the cohesive energies of 22 transition metals missed by 0.4 eV per atom on average, and a compound carries its elements' errors in proportion.", "The states at the Fermi level are averaged over about 0.1 eV.", "A label such as La1 counts that element's sites, in the structure's order.", "The formation energy is relative to double hcp La, fcc Rh and grey Sn.", "Our list of phases has no other structure of this formula, so none was compared.", "r²SCAN puts grey tin, the reference for Sn, about 0.1 eV per atom too far below white tin, the metal (against the real difference in Mehl et al., arXiv:2010.07168). So a metal's formation energy can be about 0.1 eV too high for each Sn atom, as our fit to measured intermetallics also finds, with a wide scatter. That changes its energy above the hull only where elemental Sn is a competing phase."], "values": {"formation_energy_eV_per_atom": -0.812, "energy_above_hull_meV_per_atom": 0, "cohesive_energy_eV_per_atom": 4.76, "band_gap_eV": 0.0, "states_at_fermi_level_per_eV_per_atom": 0.87, "unenhanced_sommerfeld_coefficient_mJ_per_K2_per_mol_of_atoms": 2.05, "density_g_per_cm3": 6.68, "volume_Å3_per_atom": 32.17, "magnetic_order": "none", "formation_energy_with_spin_orbit_eV_per_atom": -0.814, "band_gap_with_spin_orbit_eV": 0.0, "states_at_fermi_level_with_spin_orbit_per_eV_per_atom": 0.87, "dimensions_of_bonding": 3, "is_polar": false, "nearest_neighbours_Å": {"La–Rh": 2.7, "La–Sn": 3.33}, "neighbours": {"La1": "4 Sn at 3.33 Å and 8 La (4 at 3.62, 2 at 3.97 and 2 at 4.01 Å)", "La2": "1 Rh at 2.70 Å, 4 Sn (2 at 3.44 and 2 at 3.45 Å) and 8 La at 3.97 to 4.17 Å", "La3": "2 Rh at 3.05 Å (105° apart), 3 Sn (1 at 3.43, 1 at 3.52 and 1 at 3.53 Å) and 5 La (2 at 3.62, 1 at 3.69 and 2 at 3.98 Å)", "Rh": "6 La (2 at 2.70 and 4 at 3.05 Å, the nearest two 180° apart) [octahedron, uneven bonds, angles 75 to 105°]", "Sn": "9 La at 3.33 to 3.53 Å"}, "lowest_mixture_of_other_formulas": [{"formula": "La5Sn3", "space_group": "P6_3/mcm", "share_of_atoms": 0.444, "formation_energy_eV_per_atom": -0.832, "structure_is_from": "the Materials Project"}, {"formula": "La3RhSn", "space_group": "Pnma", "share_of_atoms": 0.417, "formation_energy_eV_per_atom": -0.803, "structure_is_from": "Alexandria"}, {"formula": "La7Rh3", "space_group": "P6_3mc", "share_of_atoms": 0.139, "formation_energy_eV_per_atom": -0.572, "structure_is_from": "the Materials Project"}], "energy_above_that_mixture_meV_per_atom": -29}, "structure": {"cell": {"a": 8.382, "b": 12.638, "c": 4.858}, "sites": [["La", "2a", 0, 0, 0], ["La", "4g", 0.1257, 0.3029, 0], ["La", "4h", 0.1957, 0.5672, 0.5], ["Rh", "2c", 0, 0.5, 0], ["Sn", "4h", 0.0855, 0.8289, 0.5]], "relaxed_in": "r²SCAN", "before_relaxation": {"source": "a calculated one from the Alexandria database", "space_group": "Pbam", "cell": {"a": 8.293, "b": 12.697, "c": 4.848}, "sites": [["La", "2a", 0, 0, 0], ["La", "4g", 0.1296, 0.2994, 0], ["La", "4h", 0.1925, 0.5667, 0.5], ["Rh", "2c", 0, 0.5, 0], ["Sn", "4h", 0.0835, 0.8294, 0.5]]}}, "notes_on_the_results": {"notes": ["No lower state came from starting with parallel or opposed spins. The first, coarse run had moments, which died in the relaxation."]}, "run_times": {"relaxation_and_ground_state": ["The learned potential PET-MAD, first guess at the structure, which DFT may not use (16 atoms): 15 s on 4 vCPUs (AMD EPYC).", "r²SCAN single point, 2 runs (16 atoms): 26 s (96 k-points, light settings) and 75 s (24 k-points, spin-polarised) on 4 vCPUs (AMD EPYC).", "r²SCAN single point, 11 runs (16 atoms): from 18 s (160 k-points) to 71 s (96 k-points, spin-polarised, light settings) on 16 vCPUs (AMD EPYC), summing to 6.3 min.", "r²SCAN relaxation, 2 runs (16 atoms, 72 k-points, spin-polarised, 8 steps): 51 s to 1.7 min each on 16 vCPUs (AMD EPYC).", "r²SCAN single point with band energies (16 atoms, 96 k-points, bands at 102 k-points): 42 s on 16 vCPUs (AMD EPYC).", "r²SCAN single point with density of states (16 atoms, 54 k-points, 432-point k-mesh for the density of states): 35 s on 16 vCPUs (AMD EPYC).", "r²SCAN+SOC single point with density of states (16 atoms, 54 k-points, 432-point k-mesh for the density of states): 1.9 min on 16 vCPUs (AMD EPYC).", "Together these used 3.4 vCPU-hours."]}}